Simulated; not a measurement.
{"conductor": "WSi2 (C11b)", "boundary": "(115)[1-10] symmetric tilt boundary", "disorientation_deg": 69, "series": ["The resistance of grain boundaries in WSi2 (C11b): symmetric tilt about [1-10]", "The resistance of the (115)[1-10] symmetric tilt boundary in C11b conductors"], "method": "Landauer transmission at zero bias between two semi-infinite perfect crystals, from plane-wave PAW DFT in our DFT code, in r²SCAN, PBEsol, LAK (the meta-GGA of Lebeda, Aschebrock and Kümmel) and PBEsol+SOC (with spin–orbit coupling), all on one structure. The junction's potential comes from a slab of 348 atoms, with about 25 Å or more of each crystal, k-points that span 57 Å or more, Fermi–Dirac occupations at 300 K and no search for lower electronic states. Each crystal's potential comes from a bulk run of its own. The plane waves fade out smoothly around 330 eV in r²SCAN, 330 eV in PBEsol, 570 eV in LAK and 330 eV in PBEsol+SOC. The conductance per area, G, is averaged over the electrons' energies at 300 K, with the atoms at rest, and is summed over 967 inequivalent k-points in r²SCAN, which the program refined. With G₁ and G₂ the perfect crystals' ballistic conductances, the specific resistance is 1/G − (1/G₁ + 1/G₂)/2, a formula that takes the arriving electrons' directions to be randomised. 1 fΩ m² is 10⁻¹⁵ Ω m². In r²SCAN, PBEsol, LAK and PBEsol+SOC we left out the program's second self-consistent run, at 300 K and on refined k-points.", "structure_found_by": "The clean boundary is flat, ordered and at 0 K. 708 trials on interatomic potentials, ranked by the learned potential PET-MAD, proposed its forms, at the crystal's own composition. r²SCAN relaxed the best in a periodic bicrystal, whose boundaries are about 13 Å apart, and this is the lowest that ended soundly, or the simplest that ties with it. It was then set between two perfect crystals at r²SCAN's lattice, which were held at the offset of that bicrystal's grains, and r²SCAN relaxed the 25 Å between them again, in a slab with about 7 Å or more of each.", "tests": "On 15 ordered grain boundaries in 11 conductors, 25 Å of each crystal in the slab changed the resistance by at most 0.5%. Relaxing a region about 10 Å thicker around each of those boundaries changed its resistance by at most 2%. As a second code, SIESTA with TBtrans repeated 200 of our smaller ordered boundaries in PBEsol, on the same structures and by the same formula. Of those, 95 had a guest, and 183 were drawn at random. It gave no result on 2 more. Our DFT code's whole resistance differed from SIESTA's by a median 1.3%, and by at most 20%.", "lab_check": "We found no usable measurement of the resistance of a boundary or fault in such a compound. On elemental metals' clean boundaries this method missed its lab check, as in earlier studies, since real polycrystals resisted up to several times as much.", "doubts": ["Some of these results are doubtful; see the notes after them."], "results": {"r²SCAN": {"specific_resistance_fOhm_m2": 7.06, "conductance_per_fOhm_m2": 0.07366, "perfect_crystal's_ballistic_conductance_per_fOhm_m2": 0.153, "percent_of_channels_reflected": 52.0, "program's_estimate_of_the_k_sum's_error_in_the_conductance_percent": 1.0}, "PBEsol": {"specific_resistance_fOhm_m2": 7.46, "conductance_per_fOhm_m2": 0.07442, "perfect_crystal's_ballistic_conductance_per_fOhm_m2": 0.167, "percent_of_channels_reflected": 55.5, "program's_estimate_of_the_k_sum's_error_in_the_conductance_percent": 1.0}, "LAK": {"specific_resistance_fOhm_m2": 6.81, "conductance_per_fOhm_m2": 0.07312, "perfect_crystal's_ballistic_conductance_per_fOhm_m2": 0.146, "percent_of_channels_reflected": 49.8, "program's_estimate_of_the_k_sum's_error_in_the_conductance_percent": 0.9}, "PBEsol+SOC": {"specific_resistance_fOhm_m2": 8.33, "conductance_per_fOhm_m2": 0.06915, "perfect_crystal's_ballistic_conductance_per_fOhm_m2": 0.163, "percent_of_channels_reflected": 57.6, "program's_estimate_of_the_k_sum's_error_in_the_conductance_percent": 1.0}}, "range_across_methods_as_percent_of_their_mean": 20.5, "resistivity_that_one_such_boundary_across_a_line_every_10_nm_would_add_uOhm_cm": {"r²SCAN": 70.6, "PBEsol": 74.6, "LAK": 68.1, "PBEsol+SOC": 83.3}, "copper_calculated_likewise": {"boundary": "Σ5 (210)[001] symmetric tilt boundary", "specific_resistance_fOhm_m2": {"r²SCAN": 0.142, "PBEsol": 0.14, "LAK": 0.146}, "this_boundary's_over_that": {"r²SCAN": 50, "PBEsol": 53, "LAK": 47}}, "the_boundary": {"about": "In r²SCAN, for the clean boundary in the periodic bicrystal. A bond joins unlike atoms within 3.27 Å. An atom is disturbed if its neighbours lie, as a root mean square, over a tenth of the shortest bond from their places in either grain.", "lattice_constants_A": [3.212, 3.212, 7.804], "energy_J_m2": 2.174, "excess_volume_A3_per_A2": 0.29, "repeat's_area_A2": 62.6, "the_boundary's_plane_is": "a mirror", "disturbed_atoms_per_nm2": 35.2, "net_bonds_missing_per_nm2": 16.0, "shortest_distances_A": {"bicrystal": {"Si–Si": 2.3, "Si–W": 2.48, "W–W": 2.65}, "bulk": {"Si–Si": 2.58, "Si–W": 2.61, "W–W": 3.21}}}, "its_electrons": {"method": "r²SCAN", "percent_reflected_at_0.15_eV_below_the_Fermi_level_at_it_and_0.15_eV_above": [47, 53, 63], "least_and_most_Bader_charge_e": {"between_the_crystals": {"Si": [-0.18, 0.02], "W": [0.03, 0.21]}, "in_the_lower_crystal": {"Si": -0.04, "W": 0.08}}}, "structure": {"repeat_in_the_plane_A": [[4.5419, 0.0, 0.0], [2.2709, 13.7778, 0.0]], "lower_crystal": {"fills_the_heights_below_A": 0.144, "vectors_A": [[-4.5419, 0.0, 0.0], [2.2709, -13.7778, 0.0], [2.2709, -5.9531, 0.6431]], "atoms_A": [["W", 0.0, 0.0, 6.253], ["Si", 0.0, -1.48, 8.407], ["Si", 0.0, -2.94, 10.531]]}, "atoms_between_A": [["Si", 4.542, 9.64, 0.237], ["W", 4.542, 12.243, 0.47], ["Si", 2.271, 1.068, 0.687], ["Si", 2.271, 3.681, 0.884], ["W", 2.271, 6.282, 1.117], ["Si", 2.271, 8.888, 1.324], ["Si", 2.271, 11.512, 1.524], ["W", 4.542, 0.34, 1.757], ["Si", 4.542, 2.934, 1.98], ["Si", 4.542, 5.546, 2.172], ["W", 4.542, 8.15, 2.391], ["Si", 4.542, 10.766, 2.609], ["Si", 4.542, 13.387, 2.815], ["W", 2.272, 2.21, 3.055], ["Si", 2.271, 4.792, 3.269], ["Si", 2.27, 7.417, 3.453], ["W", 2.271, 10.025, 3.664], ["Si", 2.272, 12.647, 3.904], ["Si", 4.543, 1.476, 4.117], ["W", 4.542, 4.066, 4.351], ["Si", 4.54, 6.656, 4.535], ["Si", 4.541, 9.296, 4.722], ["W", 4.543, 11.91, 4.947], ["Si", 2.274, 0.735, 5.217], ["Si", 2.272, 3.33, 5.427], ["W", 2.269, 5.919, 5.626], ["Si", 2.27, 8.541, 5.8], ["Si", 2.272, 11.18, 6.003], ["W", 0.002, 0.016, 6.254], ["Si", 4.544, 2.584, 6.54], ["Si", 4.538, 5.183, 6.697], ["W", 4.538, 7.78, 6.851], ["Si", 4.543, 10.454, 7.08], ["Si", 4.548, 13.065, 7.323], ["W", 2.278, 1.869, 7.638], ["Si", 2.262, 4.428, 7.833], ["Si", 2.266, 7.066, 7.925], ["W", 2.271, 9.687, 8.093], ["Si", 2.28, 12.336, 8.384], ["Si", 4.55, 1.136, 8.696], ["W", 4.531, 3.719, 8.965], ["Si", 4.533, 6.304, 9.013], ["Si", 4.544, 8.937, 9.11], ["W", 4.546, 11.548, 9.364], ["Si", 2.288, 0.318, 9.845], ["Si", 2.25, 2.988, 10.091], ["Si", 2.263, 8.204, 10.211], ["W", 2.258, 5.567, 10.213], ["Si", 2.298, 10.857, 10.414], ["W", 2.325, 13.43, 10.755], ["W", 4.531, 7.499, 11.183], ["Si", 4.504, 2.136, 11.179], ["Si", 4.526, 4.951, 11.258], ["Si", 4.493, 10.007, 11.339], ["Si", 6.135, 11.793, 12.507], ["Si", 2.237, 4.198, 12.507], ["Si", 2.255, 6.814, 12.507], ["W", 2.19, 1.623, 12.507], ["W", 2.244, 9.364, 12.507], ["Si", 4.087, 12.846, 12.507], ["Si", 4.493, 10.007, 13.674], ["Si", 4.526, 4.951, 13.755], ["Si", 4.504, 2.136, 13.834], ["W", 4.531, 7.499, 13.83], ["W", 2.325, 13.43, 14.259], ["Si", 2.298, 10.857, 14.599], ["W", 2.258, 5.567, 14.8], ["Si", 2.263, 8.204, 14.803], ["Si", 2.25, 2.988, 14.922], ["Si", 2.288, 0.318, 15.169], ["W", 4.546, 11.548, 15.649], ["Si", 4.544, 8.937, 15.903], ["Si", 4.533, 6.304, 16.001], ["W", 4.531, 3.719, 16.048], ["Si", 4.55, 1.136, 16.318], ["Si", 2.28, 12.336, 16.629], ["W", 2.271, 9.687, 16.92], ["Si", 2.266, 7.066, 17.089], ["Si", 2.262, 4.428, 17.181], ["W", 2.278, 1.869, 17.375], ["Si", 4.548, 13.065, 17.691], ["Si", 4.543, 10.454, 17.933], ["W", 4.538, 7.78, 18.162], ["Si", 4.538, 5.183, 18.317], ["Si", 4.544, 2.584, 18.473], ["W", 0.002, 0.016, 18.76], ["Si", 2.272, 11.18, 19.011], ["Si", 2.27, 8.541, 19.213], ["W", 2.269, 5.919, 19.387], ["Si", 2.272, 3.33, 19.586], ["Si", 2.274, 0.735, 19.796], ["W", 4.543, 11.91, 20.066], ["Si", 4.541, 9.296, 20.291], ["Si", 4.54, 6.656, 20.479], ["W", 4.542, 4.066, 20.662], ["Si", 4.543, 1.476, 20.897], ["Si", 2.272, 12.647, 21.109], ["W", 2.271, 10.025, 21.349], ["Si", 2.27, 7.417, 21.561], ["Si", 2.271, 4.792, 21.745], ["W", 2.272, 2.21, 21.959], ["Si", 4.542, 13.387, 22.199], ["Si", 4.542, 10.766, 22.404], ["W", 4.542, 8.15, 22.623], ["Si", 4.542, 5.546, 22.841], ["Si", 4.542, 2.934, 23.033], ["W", 4.542, 0.34, 23.256], ["Si", 2.271, 11.512, 23.489], ["Si", 2.271, 8.888, 23.689], ["W", 2.271, 6.282, 23.896], ["Si", 2.271, 3.681, 24.129], ["Si", 2.271, 1.068, 24.327], ["W", 4.542, 12.243, 24.544], ["Si", 4.542, 9.64, 24.776]], "upper_crystal": {"fills_the_heights_above_A": 24.87, "vectors_A": [[4.5419, 0.0, 0.0], [-2.2709, 13.7778, 0.0], [-2.2709, 5.9531, 0.6431]], "atoms_A": [["W", 0.0, 0.0, 18.76], ["Si", 0.0, 1.48, 20.913], ["Si", 0.0, 2.94, 23.038]]}}, "notes_on_the_results": {"doubts": ["In r²SCAN, PBEsol, LAK and PBEsol+SOC: a crystal has few channels. ", "In the transmission's longer slab r²SCAN leaves a force of 0.21 eV/Å on a relaxed atom."]}, "run_times": ["r²SCAN relaxation between two leads, in our DFT code (180 atoms): 1,340 s on 32 vCPUs (Intel Xeon).", "r²SCAN transmission in our DFT code, in which at least one calculation stopped for want of memory: 448 s on 32 vCPUs (AMD EPYC).", "r²SCAN transmission in our DFT code (348 atoms): 6,835 s on 32 vCPUs (AMD EPYC).", "PBEsol transmission in our DFT code, in which at least one calculation stopped for want of memory (348 atoms): 365 s on 32 vCPUs (AMD EPYC).", "PBEsol transmission in our DFT code (348 atoms): 538 s on one H100.", "LAK transmission in our DFT code, in which at least one calculation stopped for want of memory, 2 runs (348 atoms): 120 to 3,567 s each on 32 vCPUs (AMD EPYC, Intel Xeon).", "LAK transmission in our DFT code (348 atoms): 1,308 s on one H100.", "transmission in our DFT code, with no result as it ran out of memory: 228 s on one H100.", "PBEsol+SOC transmission in our DFT code, in which at least one calculation stopped for want of memory: 1,315 s on 32 vCPUs (Intel Xeon).", "PBEsol+SOC transmission in our DFT code (348 atoms): 3,196 s on one H100."]}